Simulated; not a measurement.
{"formula": "Ba2ZrO4", "space_group": "I4/mmm", "property": "point defect", "of": {"defect": "Ni on Zr's site"}, "method": {"name": "r²SCAN supercell at one k-point, searched from several starting structures in PBEsol, relaxed in VASP, given its energies by single points in our DFT code, corrected for its size, and set against HSE06's band edges", "program": "VASP 6.6.1 for the supercells' structures, with our DFT code for their energies, our DFT code for the band edges and the permittivity, and pydefect 0.10.1 for the correction", "known_error": "Twenty-nine levels of Ti to Cu, nearly all in tetrahedral semiconductors, were 0.2 eV from measured ones on average, but both in gaps of over 3.5 eV were 0.8 too high; formation energies were 0.5 eV off for Schottky and Frenkel pairs, nearly all in halides, and a like calculation of neutral oxygen vacancies was 0.8 eV off. All those tests but the oxygen vacancies' had VASP's energies for the supercells, and not our DFT code's. The cells weren't relaxed again in our DFT code, which would usually change the energies only slightly. A capture's relaxation and emission peak are more sensitive to that."}, "notes": ["Charges from 0 to −4 were calculated, in a supercell of 63 atoms whose images lie 11.2 Å apart. There, at one mean-value k-point, away from Γ, VASP relaxed 24 defect structures with PBEsol, and then, with r²SCAN, the best at each charge that the defect held. A relaxation stops, often at its first step in the second functional, once it is predicted to gain under 4 meV more in the first or 8 meV in the second, and that gain is counted. One that runs out of steps may have up to 50 meV left. The size correction (after Kumagai and Oba) uses a static permittivity of 20 to 44 by axis.", "The remaining notes are on the crystal's structure and ground state.", "The gap in r²SCAN is typically 20 to 30% too narrow, by our tests."], "caution": "Some of these results are doubtful; see the notes after them.", "values": {"host_band_gap_eV": 4.6, "stable_charges": [0, -1, -2], "further_charges_may_be_stable": true, "transition_levels": [{"charges": "0/-1", "above_valence_band_eV": 1.63, "below_conduction_band_eV": 2.97}, {"charges": "-1/-2", "above_valence_band_eV": 2.17, "below_conduction_band_eV": 2.43}], "formation_energy_with_fermi_level_at_valence_band_top_eV": {"0": 0.89, "-1": 2.52, "-2": 4.69, "-3": 9.78}, "formation_energy_with_fermi_level_in_mid_gap_eV": 0.09, "growth_for_these_energies": {"favours_the_defect": "most", "chemical_potentials_from_elements_at_0_K_eV": {"Ni": -2.07, "Zr": -10.42}, "in_equilibrium_with": ["solid BaO from the Materials Project", "solid BaNiO₃ from the Materials Project"]}, "unpaired_electrons": {"0": 0, "-1": 1, "-2": 2}, "capture_of_a_carrier": {"charge_before": -1, "captures": "electron", "zero_phonon_line_eV": 2.43, "relaxation_energy_eV": 0.98, "mean_phonon_energy_meV": 62, "huang_rhys_factor": 15.6, "classical_barrier_to_nonradiative_capture_eV": 0.54, "emission_peak_if_radiative_eV": 1.45, "emission_width_at_300_K_eV": 0.64}}, "structure": {"cell": {"a": 4.196, "c": 13.474}, "sites": [["Ba", "4e", 0, 0, 0.3527], ["Zr", "2a", 0, 0, 0], ["O", "4c", 0, 0.5, 0], ["O", "4e", 0, 0, 0.1572]], "relaxed_in": "r²SCAN", "starting_structure": "a calculated one from the Materials Project"}, "ground_state": {"method": "r²SCAN", "program": "our DFT code", "energy_above_hull_meV_per_atom": 0, "magnetic_order": "none"}, "notes_on_the_results": {"notes": ["Aligned by the mean electrostatic potential, HSE06's valence-band top lies 0.74 eV below r²SCAN's, and its conduction-band bottom 0.24 eV above r²SCAN's, whose gap is 3.63 eV with the supercell's settings. Unless it is said below, a deep level stays put while those edges move, so its depth changes by that edge's shift.", "The formation energies and levels are from single points in our DFT code with r²SCAN, at the same k-point, on the structures that VASP relaxed: the perfect cell's and the defect's at charges of 0, −1, −2, −3 and −4. The elements' energies are our DFT code's too, as the chemical potentials are. The structures, the spins, the orbitals that decide which states count and the relaxation that follows a capture are VASP's. So are r²SCAN's own gap and band edges above.", "At a charge of −2, with two unpaired electrons and 82% of the atoms' spin on one Ni, it has 6 O at 2.11 to 2.21 Å, where Zr had 6 O at 2.10 Å. At a charge of −1, with one unpaired electron and 75% of the atoms' spin on one Ni, it has 6 O at 1.97 to 2.11 Å, where Zr had 6 O at 2.10 Å. At a charge of 0, it has 6 O at 1.96 to 1.99 Å, where Zr had 6 O at 2.10 Å.", "At a charge of −1 the defect can capture an electron from the conduction-band bottom, which frees 2.43 eV. The atoms then move, by 2.3 amu^½ Å in mass-weighted distance, and give 0.98 eV to phonons, so the emission peaks at 1.45 eV. Of that relaxation, 0.30 eV is the correction for the cell's size, mostly for the ions' polarisation beyond it. The motion and its forces are only those within the cell. By the forces that set off that motion, the phonons' mean energy is 62 meV, and so the Huang–Rhys factor is 16. That makes the band 0.58 eV wide at half its height in the cold, and 0.64 eV at 300 K. The two states' parabolas cross 0.54 eV up, which is the classical barrier to capture without light. Any error in HSE06's gap passes into these energies. Stiff modes rule the phonons' mean energy, so the Huang–Rhys factor is a lower bound. This isn't the light of a transition within Ni's own d or f shells, which wasn't calculated. In our tests in GaN, this method's emission peaks were 0.15 to 0.9 eV too low.", "Where Ni has a partly filled d or f shell, its levels are less sure, since r²SCAN misplaces such a shell. No run was made at a positive charge, since the search stops where PBEsol shows no level of the defect's own for more holes, so such a state isn't ruled out.", "With the Fermi level at the valence-band top, the formation energy is 15.02 eV at a charge of −4. By these runs that charge is never stable, and in a larger cell the defect may not keep it.", "O₂ is taken as no richer than at 1000 K and 1 bar, and all else is at 0 K. With the Fermi level less than 2.26 eV below the conduction-band bottom its energy is below zero, so it would form until it had pushed the Fermi level back.", "Only the nearest neighbours are listed, so longer bonds may be left out. HSE06 often makes so wide a gap too narrow, by a few tenths of an eV or, in the widest, by over 2 eV, so levels may lie further from one edge or both than is given, and one just inside the true gap may be missed. The edges' error also passes into the formation energies of charged states, and of those with a shallow or localised carrier."]}, "run_times": {"this_property": ["Our DFT code, r²SCAN single point, 7 runs: from 6 s (7 atoms, 72 k-points) to 71 s (63 atoms, 1 k-point, spin-polarised, charged cell) on 4 vCPUs, summing to 4.3 min.", "Our DFT code, HSE06 single point with band energies (7 atoms, 75 k-points, bands at 3 k-points): 19 s on 16 vCPUs (AMD EPYC).", "Our DFT code, r²SCAN single point with band energies (7 atoms, 147 k-points, bands at 4 k-points): 6 s on 4 vCPUs (AMD EPYC).", "Our DFT code, r²SCAN DFPT Γ-point phonons, permittivity and Born charges with their ground state (7 atoms, 72 k-points, 72-point k-mesh for the density and further k-points of its own for the field's response): 48 s on 4 vCPUs (Intel Xeon Platinum 8259CL).", "pydefect, finite-size charge corrections, 27 runs: 1 to 4 s each on 4 vCPUs, summing to 66 s.", "Its runs, timed or not, include those on the perfect crystal, and any on an element, but not those behind its hull of competing phases."]}}